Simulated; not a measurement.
{"formula": "Li2ZnBr4", "space_group": "Pnma", "property": "vacancy", "of": {"defect": "Zn vacancy", "charge": 0}, "method": {"name": "r²SCAN supercell, relaxed in a fixed cell", "program": "dft", "known_error": "In 25 pure metals the vacancy's energy was 0.3 eV from the measured one on average and up to 1.1 eV off, and five vacancies other than O's in compounds with a gap were 0.2 to 1.1 eV too low; no alloy or metallic compound was checked, and of magnetic compounds only two oxides, whose O vacancies were 0.3 and 0.9 eV too high."}, "notes": ["Those differ slightly, which adds to the error of any difference between the runs, and can by itself fail a check.", "It is in a supercell of 84 atoms that repeats every 10.2 Å.", "In the compound the chemical potential of Zn is at most its element's, and wherever it is lower, the vacancy costs less by as much.", "Only the neutral defect was calculated, though in a crystal with a gap a charged one may cost less.", "The remaining notes are on the crystal's structure and ground state.", "The gap of a halide in r²SCAN is typically 25 to 35% too narrow, by our tests."], "structure": {"cell": {"a": 13.609, "b": 7.878, "c": 6.465}, "sites": [["Li", "4a", 0, 0, 0], ["Li", "4c", 0.2335, 0.25, 0.5017], ["Zn", "4c", 0.4127, 0.25, 0.0909], ["Br", "4c", 0.0749, 0.25, 0.2505], ["Br", "4c", 0.4109, 0.25, 0.7228], ["Br", "8d", 0.1662, 0.5076, 0.7515]], "relaxed_in": "r²SCAN", "starting_structure": "a measured one from the Crystallography Open Database"}, "values": {"formation_energy_with_its_atom_put_in_its_element_eV": 4.47, "the_same_with_no_atom_moved_eV": 5.33, "element_as": "hcp Zn (space group P6_3/mmc)", "change_of_net_moment_muB": 0.0}, "ground_state": {"method": "r²SCAN", "program": "dft", "energy_above_hull_meV_per_atom": 3, "magnetic_order": "none"}, "notes_on_the_results": {"notes": ["Relaxing moves the nearest atoms: 4 Br by between 0.02 Å inwards and 0.10 Å outwards. That counts only the distance from the site, and the whole move is up to 2.91 Å. The distances that shorten by 0.4 Å or more, to under 3.6 Å, are 1 Br–Br from 3.82 to 2.36 Å, 1 Br–Br from 4.01 to 2.91 Å, 1 Br–Br from 4.03 to 3.07 Å and 1 Br–Br from 5.58 to 3.56 Å. One further Li atom moves by 0.7 Å.", "The crystal's gap in r²SCAN is 4.52 eV, and the vacancy leaves 2.0 electrons in it, about 0.5 eV above the valence band, and 2.0 empty states in it, about 2.5 eV above the valence band. Further filled levels lie up to about 0.3 eV above the valence band.", "A learned potential (PET-OMat) gave DFT its first guess, and found no other low minimum by pushing the atoms around this vacancy. Four further starting structures for DFT had a new bond between two of the vacancy's anions. One of those gave the lowest form. The potential also relaxed nearby atoms of other elements into the empty site. Only its lowest result was a further starting structure for DFT, with one Li moved in from 4.4 Å away, though the nearest Li lies at 3.5 Å. That gave no clearly lower form. No run began with a new bond between the anions around the site that the Li left, which might lower the form with the moved Li. Also relaxed: the same site from a starting structure with bonded anions, 0.08 eV higher (its largest move is Br's 1.15 Å, its shortest new contact is Br–Br at 2.29 Å and its highest filled level lies about 0.5 eV above the valence band); the same site from its first guess, 0.64 eV higher (its largest move is Br's 0.42 Å and its shortest new contact is Br–Br at 2.98 Å); the same site from a starting structure with another element's atom in the empty site, 0.78 eV higher (its largest move is Li's 4.76 Å and its shortest new contact is Br–Li at 2.38 Å)."]}, "run_times": {"this_property": ["The learned potential PET-OMat, relaxations of a supercell with a vacancy (83 atoms, 1 defect position): 47 s on 16 vCPUs (AMD EPYC).", "r²SCAN relaxation in a fixed cell, 9 runs (4 k-points): from 28 s (84 atoms, 6 steps) to 1.9 min (83 atoms, spin-polarised, 9 steps) on 16 vCPUs (AMD EPYC), summing to 9.1 min.", "r²SCAN single point, 16 runs (83 atoms): from 21 s to 55 s (both of those: 4 k-points, spin-polarised) on 16 vCPUs (AMD EPYC), summing to 9.3 min.", "r²SCAN single point, 2 runs (28 atoms): 14 s (12 k-points) and 29 s (36 k-points) on 4 vCPUs (AMD EPYC).", "r²SCAN single point, 4 runs (83 atoms, 4 k-points, spin-polarised): 3.2 to 3.9 min each on 16 vCPUs (AMD EPYC), summing to 14 min.", "r²SCAN relaxation in a fixed cell, 2 runs (83 atoms, 4 k-points): 37 s (5 steps) and 3.2 min (spin-polarised, 10 steps) on 16 vCPUs (Intel Xeon).", "r²SCAN single point, 4 runs (83 atoms, 4 k-points, spin-polarised): 2.4 to 5.5 min each on 4 vCPUs (Intel Xeon), summing to 14 min.", "Together these used 11 vCPU-hours.", "Its runs, timed or not, include those on the perfect crystal, but not any shared ones behind its element's energy.", "Besides those, the learned potential PET-OMat, relaxations with an atom of another element moved into the empty site: 10 min on 16 vCPUs (Intel Xeon), for 64 vacancies at once."]}}